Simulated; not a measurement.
{"formula": "Sc2MgSb2", "space_group": "P4/mbm", "property": "relaxed structure and formation energy", "method": {"name": "r²SCAN", "program": "dft", "known_error": "On compounds other than oxides and halides in our tests, it missed measured formation enthalpies by 0.06 eV per atom and volumes by 1.6% on average. Its competing phases and elements may have used any of our builds. Put on one zero, their energies agreed within 0.13 meV per atom in nine of ten, but about one magnetic run in fifty ended in another state."}, "notes": ["A learned potential took the relaxation's first steps, and DFT finished it. No distortion of lower symmetry was looked for, except any that an order of spins or orbitals brings, so the crystal may be unstable against one.", "The values with spin–orbit coupling rest on a further run, with no atom moved. All the others leave it out.", "The hull is built from a list of measured and predicted phases of these elements, in the same method. Most of those were relaxed by a learned potential and then loosely by DFT, which in a few left the potential's cell as it was.", "In our tests the cohesive energies of 22 transition metals missed by 0.4 eV per atom on average, and a compound carries its elements' errors in proportion.", "The states at the Fermi level are averaged over about 0.1 eV.", "The formation energy is relative to hcp Sc (ferromagnetic in r²SCAN, unlike the real metal; the moments lower that metal by about 40 meV per Sc atom), hcp Mg and rhombohedral Sb.", "Our list of phases has no other structure of this formula, so none was compared."], "values": {"formation_energy_eV_per_atom": -0.784, "energy_above_hull_meV_per_atom": 112, "cohesive_energy_eV_per_atom": 3.76, "band_gap_eV": 0.0, "states_at_fermi_level_per_eV_per_atom": 0.23, "unenhanced_sommerfeld_coefficient_mJ_per_K2_per_mol_of_atoms": 0.54, "density_g_per_cm3": 5.05, "volume_Å3_per_atom": 23.55, "magnetic_order": "none", "formation_energy_with_spin_orbit_eV_per_atom": -0.784, "band_gap_with_spin_orbit_eV": 0.0, "states_at_fermi_level_with_spin_orbit_per_eV_per_atom": 0.23, "dimensions_of_bonding": 3, "is_polar": false, "nearest_neighbours_Å": {"Sc–Sb": 2.91, "Mg–Sb": 2.95}, "neighbours": {"Sc": "6 Sb (2 at 2.91 and 4 at 3.06 Å), 1 Sc at 3.29 Å and 4 Mg at 3.55 Å", "Mg": "4 Sb at 2.95 Å and 8 Sc at 3.55 Å", "Sb": "6 Sc (2 at 2.91 and 4 at 3.06 Å), 2 Mg at 2.95 Å and 1 Sb at 3.39 Å"}, "shortest_distances_of_other_pairs_Å": {"Mg–Mg": 3.89}, "lowest_mixture_of_other_formulas": [{"formula": "ScSb", "space_group": "Fm-3m", "share_of_atoms": 0.8, "formation_energy_eV_per_atom": -1.121, "structure_is_from": "the Materials Project"}, {"formula": "Mg", "share_of_atoms": 0.2}], "energy_above_that_mixture_meV_per_atom": 112}, "structure": {"cell": {"a": 7.783, "c": 3.887}, "sites": [["Sc", "4g", 0.1495, 0.6495, 0], ["Mg", "2b", 0, 0, 0.5], ["Sb", "4h", 0.3459, 0.8459, 0.5]], "relaxed_in": "r²SCAN", "before_relaxation": {"source": "a calculated one from the Alexandria database", "space_group": "P4/mbm", "cell": {"a": 7.816, "c": 3.892}, "sites": [["Sc", "4g", 0.1491, 0.6491, 0], ["Mg", "2b", 0, 0, 0.5], ["Sb", "4h", 0.3466, 0.8466, 0.5]]}}, "notes_on_the_results": {"notes": ["No lower state came from starting with parallel spins. The first, coarse run had moments, which died in the relaxation.", "It has no gap, as the valence and conduction bands overlap, by at least 0.27 eV.", "With spin–orbit coupling it has no gap, as the valence and conduction bands overlap by at least 0.27 eV. Without it there is none, as they overlap by at least 0.27 eV. The two overlaps come from different k-points, so a change in them needn't all be the coupling's."]}, "run_times": {"relaxation_and_ground_state": ["The learned potential PET-MAD, first guess at the structure, which DFT may not use (10 atoms): 10 s on 4 vCPUs (AMD EPYC).", "r²SCAN single point, 5 runs (10 atoms): from 8 s (160 k-points, light settings) to 20 s (160 k-points, spin-polarised, light settings) on 4 vCPUs, summing to 72 s.", "r²SCAN relaxation, 2 runs (10 atoms, 160 k-points, spin-polarised, 4 steps): 10 to 13 s each on 16 vCPUs (Intel Xeon).", "r²SCAN single point with band energies, 2 runs (10 atoms, 180 k-points): 10 s (bands at 118 k-points) and 11 s (bands at 330 k-points) on 16 vCPUs (Intel Xeon).", "r²SCAN single point with band energies, 2 runs (10 atoms, 180 k-points): 20 s (bands at 10 k-points) and 24 s (bands at 22 k-points) on 4 vCPUs (Intel Xeon).", "r²SCAN single point with density of states (10 atoms, 108 k-points, 864-point k-mesh for the density of states): 37 s on 4 vCPUs (Intel Xeon).", "r²SCAN+SOC single point with density of states (10 atoms, 108 k-points, 864-point k-mesh for the density of states): 27 s on 16 vCPUs (Intel Xeon).", "r²SCAN+SOC single point with band energies (10 atoms, 108 k-points, bands at 13 k-points): 15 s on 16 vCPUs (Intel Xeon).", "Together these used 34 vCPU-minutes."]}}